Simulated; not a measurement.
{"formula": "Nb5Mn3", "space_group": "P4/mmm", "property": "relaxed structure and formation energy", "method": {"name": "r²SCAN", "program": "dft", "known_error": "On alloys and other crystals with few anions or none in our tests, it missed measured formation enthalpies by 0.05 eV per atom and volumes by 1.5% on average. Its competing phases and elements may have used any of our builds. Put on one zero, their energies agreed within 0.13 meV per atom in nine of ten, but about one magnetic run in fifty ended in another state."}, "notes": ["A learned potential took the relaxation's first steps, and DFT finished it. No distortion of lower symmetry was looked for, except any that an order of spins or orbitals brings, so the crystal may be unstable against one.", "In our tests the cohesive energies of 22 transition metals missed by 0.4 eV per atom on average, and a compound carries its elements' errors in proportion.", "The states at the Fermi level are averaged over about 0.1 eV.", "A label such as Nb1 counts that element's sites, in the structure's order.", "The formation energy is relative to bcc Nb and antiferromagnetic δ-Mn (lower in r²SCAN than its usual form).", "Our list of phases has no other structure of this formula, so none was compared."], "structure": {"cell": {"a": 3.088, "c": 12.794}, "sites": [["Nb", "1a", 0, 0, 0], ["Nb", "2g", 0, 0, 0.2367], ["Nb", "2h", 0.5, 0.5, 0.3819], ["Mn", "1b", 0, 0, 0.5], ["Mn", "2h", 0.5, 0.5, 0.1194]], "relaxed_in": "r²SCAN", "before_relaxation": {"source": "a calculated one from the Alexandria database", "space_group": "P4/mmm", "cell": {"a": 3.104, "c": 12.881}, "sites": [["Nb", "1a", 0, 0, 0], ["Nb", "2g", 0, 0, 0.237], ["Nb", "2h", 0.5, 0.5, 0.3816], ["Mn", "1b", 0, 0, 0.5], ["Mn", "2h", 0.5, 0.5, 0.1195]]}}, "values": {"formation_energy_eV_per_atom": 0.056, "energy_above_hull_meV_per_atom": 87, "cohesive_energy_eV_per_atom": 5.17, "band_gap_eV": 0.0, "states_at_fermi_level_per_eV_per_atom": 0.46, "unenhanced_sommerfeld_coefficient_mJ_per_K2_per_mol_of_atoms": 1.08, "density_g_per_cm3": 8.57, "volume_Å3_per_atom": 15.25, "magnetic_order": "none", "dimensions_of_bonding": 3, "is_polar": false, "nearest_neighbours_Å": {"Nb–Mn": 2.65}, "neighbours": {"Nb1": "8 Mn at 2.67 Å and 6 Nb (2 at 3.03 and 4 at 3.09 Å)", "Nb2": "4 Mn at 2.65 Å and 9 Nb (4 at 2.87, 1 at 3.03 and 4 at 3.09 Å)", "Nb3": "4 Mn at 2.66 Å and 9 Nb (4 at 2.87, 1 at 3.02 and 4 at 3.09 Å)", "Mn1": "8 Nb at 2.66 Å and 4 Mn at 3.09 Å", "Mn2": "8 Nb (4 at 2.65 and 4 at 2.67 Å) and 5 Mn (1 at 3.06 and 4 at 3.09 Å)"}, "lowest_mixture_of_other_formulas": [{"formula": "NbMn2", "space_group": "P6_3/mmc", "share_of_atoms": 0.562, "formation_energy_eV_per_atom": -0.055, "structure_is_from": "the Materials Project"}, {"formula": "Nb", "share_of_atoms": 0.438}], "energy_above_that_mixture_meV_per_atom": 87}, "notes_on_the_results": {"notes": ["The hull is built from a list of measured and predicted phases of these elements, in the same method. Most of those were relaxed by a learned potential and then loosely by DFT, which in a few left the potential's cell as it was. Where a further search of such a phase's structure and magnetic order ended lower and lowers the hull, that result counts.", "The relaxed crystal is itself among the listed phases, one from Alexandria.", "No lower state came from starting with parallel or opposed spins."]}, "run_times": {"relaxation_and_ground_state": ["The learned potential PET-OMat, first guess at the structure, which DFT may not use (8 atoms): 11 s on 4 vCPUs (AMD EPYC).", "r²SCAN single point, 14 runs: from 9 s (8 atoms, 507 k-points, light settings) to 75 s (16 atoms, 196 k-points, spin-polarised, light settings) on 4 vCPUs (AMD EPYC), summing to 6.6 min.", "r²SCAN single point, 4 runs (16 atoms, spin-polarised, light settings): from 17 s (196 k-points) to 34 s (200 k-points) on 16 vCPUs (AMD EPYC), summing to 1.8 min.", "r²SCAN relaxation (8 atoms, 288 k-points, 5 steps): 13 s on 4 vCPUs (AMD EPYC).", "r²SCAN relaxation, 3 runs (8 atoms): from 10 s (726 k-points, 5 steps) to 21 s (256 k-points, spin-polarised, 12 steps) on 16 vCPUs (AMD EPYC), summing to 51 s.", "r²SCAN single point, 2 runs (spin-polarised, light settings): 47 s (8 atoms, 288 k-points) and 11 min (16 atoms, 144 k-points) on 4 vCPUs (AMD EPYC).", "r²SCAN single point with band energies (8 atoms, 507 k-points, bands at 198 k-points): 10 s on 16 vCPUs (AMD EPYC).", "Together these used 2.0 vCPU-hours."]}}